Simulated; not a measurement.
{"formula": "C14H10O2N2Cl2", "space_group": "P-1", "property": "band gap", "method": {"name": "HSE06, without phonons or spin–orbit coupling, but for the values that name the coupling", "program": "dft", "known_error": ""}, "notes": ["Coordinates of k are in the reciprocal axes of the conventional cell."], "structure": {"cell": {"a": 5.981, "b": 7.032, "c": 7.624, "alpha": 77.76, "beta": 83.51, "gamma": 82.63}, "sites": [["C", "2i", 0.0506, 0.1803, 0.1112], ["C", "2i", 0.0598, 0.6336, 0.2347], ["C", "2i", 0.1114, 0.078, 0.2857], ["C", "2i", 0.161, 0.2847, 0.7948], ["C", "2i", 0.1745, 0.7382, 0.9188], ["C", "2i", 0.2172, 0.1943, 0.9652], ["C", "2i", 0.2256, 0.6438, 0.0921], ["H", "2i", 0.1033, 0.5626, 0.3688], ["H", "2i", 0.2867, 0.0163, 0.3014], ["H", "2i", 0.2721, 0.8267, 0.6734], ["H", "2i", 0.3895, 0.134, 0.989], ["H", "2i", 0.3964, 0.5778, 0.115], ["O", "2i", 0.3409, 0.7509, 0.785], ["N", "2i", 0.04, 0.9453, 0.5778], ["Cl", "2i", 0.3658, 0.2972, 0.6127]], "relaxed_in": "r²SCAN+rVV10", "starting_structure": "a measured one from the Crystallography Open Database"}, "values": {"band_gap_eV": 2.6, "gap_type": "indirect", "valence_top_at": "zone-boundary point k = (0.5, 0.5, 0.5)", "conduction_bottom_at": "zone-boundary point k = (0.5, 0, 0.5)", "least_direct_gap_eV": 2.72, "least_direct_gap_at": "zone-boundary point k = (0.5, 0, 0.5)", "band_gap_with_spin_orbit_eV": 2.6}, "ground_state": {"method": "r²SCAN+rVV10", "program": "dft", "energy_above_hull_meV_per_atom": 334, "band_gap_eV": 1.95, "magnetic_order": "none"}, "notes_on_the_results": {"notes": ["Spin–orbit coupling doesn't change the gap in r²SCAN on this structure, and so is taken not to change HSE06's.", "The remaining notes are on the crystal's structure and ground state.", "Its volume ends 6% smaller than in the measured structure from which it began. The calculation leaves out thermal and zero-point expansion."]}, "run_times": {"this_property": ["HSE06 single point with band energies (30 atoms, 36 k-points, bands at 6 k-points): 33 s on 16 vCPUs (Intel Xeon).", "r²SCAN single point, 2 runs (30 atoms): 10 s (36 k-points) and 15 s (140 k-points) on 16 vCPUs (Intel Xeon).", "r²SCAN single point with band energies, 2 runs (30 atoms, 36 k-points): 4 s (bands at 29 k-points) and 24 s (bands at 126 k-points) on 16 vCPUs.", "r²SCAN+SOC single point with band energies (30 atoms, 36 k-points, with a search for the band edges over many further k-points): 14 s on 16 vCPUs (AMD EPYC).", "Together these used 27 vCPU-minutes.", "Of these, the runs added for a study of the band edges with spin–orbit coupling (methods run: r²SCAN, r²SCAN+SOC) used 18 vCPU-minutes.", "A calculation may also rest on runs that weren't added for it."]}}